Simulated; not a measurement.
{"formula": "C4H6AgN3", "space_group": "I-42d", "property": "surface energy and band edges", "of": {"face": "(1 0 1)", "terminations": ["2 H (out of 5 H), with 3 H (out of 5 H) at 0.54 Å, C2H (out of C2NH) at 0.85 Å, H at 1.13 Å, CH at 1.38 Å, N at 1.56 Å, AgC at 1.72 Å, C2H2 at 2.02 Å, NH at 2.23 Å, AgCN5 (out of AgC2N5) at 2.61 Å, H at 2.79 Å, N (out of NH) at 2.95 Å, C2H (out of C2H2) at 3.16 Å and AgC at 3.48 Å beneath it as cut", "H (out of C2H2), with H (out of NH) at 0.22 Å, C (out of AgC2N5) at 0.68 Å, H at 0.82 Å, C at 1.98 Å, N (out of C2NH) at 2.32 Å, 2 H (out of 5 H) at 2.68 Å, AgN at 2.95 Å, 3 H (out of 5 H) at 3.22 Å and C2NH at 3.54 Å beneath it as cut"]}, "method": {"name": "r²SCAN+rVV10 on a slab", "program": "dft"}, "notes": ["The cut isn't flat, but goes round some atoms.", "The cut breaks 1.7 Ag–N (2.15 Å) bonds per nm², besides 1.7 Ag–Ag (3.15 Å) contacts, for the two new faces together.", "The slab's two sides differ, so its energy and stress are their means, and any pair of numbers is in the order of the terminations.", "The slab is bare and stoichiometric. A learned potential (PET-OMat) chose its cut and starting positions, from which r²SCAN+rVV10 relaxed it, with its middle held.", "The remaining notes are on the crystal's structure and ground state.", "The gap in r²SCAN+rVV10 is typically 20 to 30% too narrow, by our tests."], "caution": "Some of these results are doubtful; see the notes after them.", "structure": {"cell": {"a": 14.864, "c": 4.901}, "sites": [["Ag", "8d", 0.1836, 0.25, 0.125], ["C", "16e", 0.0027, 0.639, 0.5018], ["C", "16e", 0.0325, 0.7025, 0.2869], ["N", "8d", 0.0233, 0.25, 0.125], ["N", "16e", 0.1183, 0.7194, 0.2301], ["H", "16e", 0.0483, 0.17, 0.6186], ["H", "16e", 0.0278, 0.0789, 0.8372], ["H", "16e", 0.0597, 0.619, 0.6281]], "relaxed_in": "r²SCAN+rVV10", "starting_structure": "a measured one from the Crystallography Open Database", "slab": {"atoms": 280, "thickness_A": 23.3, "surface_cell": {"a": 10.79, "b": 10.79, "gamma": 87.0}}}, "values": {"mean_surface_energy_J_per_m2": null, "ionisation_energy_eV": null, "electron_affinity_eV": null}, "ground_state": {"method": "r²SCAN+rVV10", "program": "dft", "energy_above_hull_meV_per_atom": 179, "magnetic_order": "none"}, "notes_on_the_results": {"notes": ["More than 3.5 Å below the face, neighbouring atoms move 0.6 Å against each other as the slab relaxes, so it may no longer be a piece of this crystal. So its figures are unreliable, and none is given as a value.", "The remaining notes are on the crystal's structure and ground state.", "Its volume ends 7% smaller than in the measured structure from which it began.", "Learned potentials relaxed some other structures of this formula and put them higher, and DFT didn't calculate them, so one may still be lower."], "on_the_method": {"known_error": "None applies, since it gives no value."}}, "run_times": {"this_property": ["The learned potential PET-OMat, first guess at the structure, which DFT may not use (56 atoms): 11 s on 4 vCPUs (Intel Xeon).", "The learned potential PET-OMat, screening and relaxations of candidate slabs, 5 runs: from 11 s (at most 128 atoms) to 8.8 min (at most 200 atoms, 3 faces) on 16 vCPUs (AMD EPYC), summing to 28 min.", "r²SCAN+rVV10 relaxation in a fixed cell, 6 runs (cell with vacuum): from 48 s (112 atoms, 8 k-points, 11 steps) to 5.0 min (280 atoms, 4 k-points, 19 steps) on 16 vCPUs, summing to 13 min.", "r²SCAN+rVV10 single point, 12 runs: from 15 s (56 atoms, 24 k-points) to 5.1 min (280 atoms, 4 k-points, cell with vacuum) on 16 vCPUs, summing to 11 min.", "r²SCAN+rVV10 single point with band energies, 4 runs: from 12 s (56 atoms, 24 k-points, bands at 1 k-point) to 2.4 min (280 atoms, 4 k-points, bands at 14 k-points, cell with vacuum) on 16 vCPUs, summing to 5.3 min.", "HSE06 single point, 3 runs: from 26 s (56 atoms, 24 k-points) to 89 s (112 atoms, 6 k-points, cell with vacuum) on 16 vCPUs, summing to 3.2 min.", "Together these used 16 vCPU-hours.", "These runs were for 3 cuts of its faces together."]}}